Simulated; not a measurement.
{"formula": "Au6ZnAl", "space_group": "P-6m2", "property": "relaxed structure and formation energy", "method": {"name": "r²SCAN", "program": "our DFT code", "known_error": "On alloys and other crystals with few anions or none in our tests, it missed measured formation enthalpies by 0.05 eV per atom and volumes by 1.5% on average. Its competing phases and elements may have used any of our builds. Put on one zero, their energies agreed within 0.13 meV per atom in nine of ten, but about one magnetic run in fifty ended in another state."}, "notes": ["A learned potential took the relaxation's first steps, and DFT finished it. No distortion of lower symmetry was looked for, except any that an order of spins or orbitals brings, so the crystal may be unstable against one.", "The values with spin–orbit coupling rest on a further run, with no atom moved. All the others leave it out. In our tests on six compounds, our DFT code and VASP differed by 0.01 eV per atom on average in the coupling's effect on the formation energy.", "The hull is built from a list of measured and predicted phases of these elements, in the same method. Most of those were relaxed by a learned potential and then loosely by DFT, which in a few left the potential's cell as it was.", "In our tests the cohesive energies of 22 transition metals missed by 0.4 eV per atom on average, and a compound carries its elements' errors in proportion.", "The states at the Fermi level are averaged over about 0.1 eV.", "A label such as Au1 counts that element's sites, in the structure's order.", "The formation energy is relative to fcc Au, hcp Zn and fcc Al.", "Our list of phases has no other structure of this formula, so none was compared."], "caution": "Some of these results are doubtful; see the notes after them.", "structure": {"cell": {"a": 5.73, "c": 4.692}, "sites": [["Au", "3j", 0.4967, 0.5033, 0], ["Au", "3k", 0.836, 0.164, 0.5], ["Zn", "1a", 0, 0, 0], ["Al", "1d", "1/3", "2/3", 0.5]], "relaxed_in": "r²SCAN", "before_relaxation": {"source": "a calculated one from the Open Quantum Materials Database", "space_group": "P-6m2", "cell": {"a": 5.808, "c": 4.725}, "sites": [["Au", "3j", 0.4967, 0.5033, 0], ["Au", "3k", 0.836, 0.164, 0.5], ["Zn", "1a", 0, 0, 0], ["Al", "1d", "1/3", "2/3", 0.5]]}}, "values": {"formation_energy_eV_per_atom": -0.162, "energy_above_hull_meV_per_atom": 40, "cohesive_energy_eV_per_atom": 3.36, "band_gap_eV": 0.0, "states_at_fermi_level_per_eV_per_atom": 0.29, "unenhanced_sommerfeld_coefficient_mJ_per_K2_per_mol_of_atoms": 0.68, "density_g_per_cm3": 15.86, "volume_Å3_per_atom": 16.68, "magnetic_order": "none", "formation_energy_with_spin_orbit_eV_per_atom": -0.173, "band_gap_with_spin_orbit_eV": 0.0, "states_at_fermi_level_with_spin_orbit_per_eV_per_atom": 0.29, "dimensions_of_bonding": 3, "is_polar": false, "nearest_neighbours_Å": {"Au–Au": 2.81, "Au–Al": 2.85, "Au–Zn": 2.86}, "neighbours": {"Au1": "8 Au (2 at 2.81, 4 at 2.89 and 2 at 2.92 Å), 2 Al at 2.85 Å and 2 Zn at 2.87 Å [anticuboctahedron]", "Au2": "8 Au (2 at 2.82, 4 at 2.89 and 2 at 2.91 Å), 2 Zn at 2.86 Å and 2 Al at 2.87 Å [anticuboctahedron]", "Zn": "12 Au (6 at 2.86 and 6 at 2.87 Å) [anticuboctahedron]", "Al": "12 Au (6 at 2.85 and 6 at 2.87 Å) [anticuboctahedron]"}, "lowest_mixture_of_other_formulas": [{"formula": "Au3Zn", "space_group": "Cmce", "share_of_atoms": 0.5, "formation_energy_eV_per_atom": -0.149, "structure_is_from": "the Materials Project"}, {"formula": "Au8Al3", "space_group": "R-3c", "share_of_atoms": 0.344, "formation_energy_eV_per_atom": -0.274, "structure_is_from": "the Materials Project"}, {"formula": "Au4Al", "space_group": "P2_13", "share_of_atoms": 0.156, "formation_energy_eV_per_atom": -0.212, "structure_is_from": "the Materials Project"}], "energy_above_that_mixture_meV_per_atom": 40}, "notes_on_the_results": {"notes": ["In a separate calculation of its elastic constants at 0 K, a strain lowered the structure's energy, so it came out mechanically unstable. These values are for it undistorted.", "No lower state came from starting with parallel spins."]}, "run_times": {"relaxation_and_ground_state": ["The learned potential PET-MAD, first guess at the structure, which DFT may not use (8 atoms): 12 s on 4 vCPUs (AMD EPYC).", "Our DFT code, r²SCAN single point, 5 runs (8 atoms): from 9 s (288 k-points, light settings) to 13 s (891 k-points) on 4 vCPUs (AMD EPYC), summing to 54 s.", "Our DFT code, r²SCAN relaxation (8 atoms, 392 k-points, 6 steps): 21 s on 4 vCPUs (AMD EPYC).", "Our DFT code, r²SCAN relaxation (8 atoms, 891 k-points, 6 steps): 14 s on 16 vCPUs (AMD EPYC).", "Our DFT code, r²SCAN single point with band energies (8 atoms, 441 k-points, bands at 152 k-points): 19 s on 4 vCPUs (AMD EPYC).", "Our DFT code, r²SCAN single point with density of states (8 atoms, 150 k-points, 1,200-point k-mesh for the density of states): 12 s on 4 vCPUs (AMD EPYC).", "Our DFT code, r²SCAN+SOC single point with density of states (8 atoms, 150 k-points, 1,200-point k-mesh for the density of states): 20 s on 16 vCPUs (AMD EPYC).", "Together these used 17 vCPU-minutes."]}}